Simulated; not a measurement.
{"formula": "CsTl(SO4)2", "space_group": "R-3", "property": "spin–orbit splittings at the band edges", "method": {"name": "r²SCAN with spin–orbit coupling", "program": "dft", "known_error": "In our tests on 11 semiconductors with no atom heavier than tellurium, r²SCAN's split-off energies were typically 5% under the measured ones (in Carrier and Wei, arXiv:cond-mat/0403409), while its gaps are usually too narrow, and its spin splittings have had only one test against measurement (Sakano et al., arXiv:1205.3005)."}, "notes": ["The bands, and so the gap, were made self-consistent with spin–orbit coupling, with no atom moved.", "The crystal has an inversion, which with time reversal keeps every level twofold, so no band's spins are split.", "Coordinates of k are in the reciprocal axes of the conventional cell.", "The remaining notes are on the crystal's structure and ground state.", "The gap in r²SCAN is typically 20 to 30% too narrow, by our tests."], "values": {"r²SCAN_gap_without_the_coupling_eV": 3.15, "r²SCAN_gap_with_the_coupling_eV": 3.15, "valence_top_at": "zone-boundary point k = (0, 0, 1.5)", "conduction_bottom_at": "Γ", "valence_spin_splitting_meV": 0, "valence_spin_splitting_coefficient_α_eV_Å": 0, "conduction_spin_splitting_meV": 0, "conduction_spin_splitting_coefficient_α_eV_Å": 0}, "structure": {"cell": {"a": 5.018, "c": 26.67}, "sites": [["Cs", "3a", 0, 0, 0], ["Tl", "3b", 0, 0, 0.5], ["S", "6c", 0, 0, 0.2355], ["O", "6c", 0, 0, 0.29], ["O", "18f", 0.0034, 0.282, 0.2166]], "relaxed_in": "r²SCAN", "starting_structure": "a calculated one from the Alexandria database"}, "ground_state": {"method": "r²SCAN", "program": "dft", "energy_above_hull_meV_per_atom": 0, "magnetic_order": "none"}, "notes_on_the_results": {"notes": ["Without the coupling, neither edge is a threefold level that lies clear of the other bands, so no split-off energy is given."]}, "run_times": {"this_property": ["r²SCAN+SOC single point with band energies (12 atoms, 49 k-points, with a search for the band edges over many further k-points): 21 s on 16 vCPUs (Intel Xeon)."]}}